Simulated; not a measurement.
{"material": "I4/mmm NbPd₃(001) on Im-3m Fe(100)", "family": "joints between two conductors", "design": {"substrate": "Fe", "film": "NbPd3", "fit": 1}, "method": "One abrupt interface between two stoichiometric slabs in vacuum, at 0 K, with the film strained to the substrate. Indices are on the axes of each space group's standard setting. Each crystal was relaxed beforehand in r²SCAN+rVV10 in VASP. The learned potential PET-MAD ranked its faces and endings, and with D3 chose the arrangement, and but for magnetic metals and some other magnets set the film's thinning and inner displacements and each slab's far face, which DFT holds as they are. r²SCAN+rVV10 in our DFT code (PAW, 480 eV, dipole correction) relaxed up to 6 Å on each side of the interface, and the same atoms of each slab alone, for up to three pairs of endings. The values are those of the pair with the highest work of separation less the cost of its two cuts, which is the potential's less what the bare slabs gain in DFT.", "check_against_measurements": {"summary": "The works were compared with published values for 30 pairs. The 6 pairs of solid elements, whose values rest on estimated surface energies, were 0.27 J/m² off (root mean square), but the 24 of a metal on a carbide, nitride or boride, mostly measured as liquid drops and then raised by 28% (the median by which the solid metals' calculated surface energies exceed their liquids' measured surface tensions), were 1.3 J/m² too high on average, and their differences hardly beat predicting none (1.15 against 1.26 J/m²). The work functions of 41 faces, nearly all of elements, were 0.31 eV off, and 0.11 eV too low on average. Works between other compounds, and the distance, are unchecked. About a fifth of the library was added after this comparison: most of its magnets, ordered alloys and semimetals, every crystal of over 24 atoms, and those with Pr, Nd or a noble gas.", "properties": {"work of separation": {"bar": "missed, with an error in a change of 1.18 J/m², against a bar of 0.45 and 1.44 for predicting no change", "least_change_taken_as_resolved": "1.45 J/m²"}, "contact potential": {"bar": "missed, with an error in a change of 0.41 eV, against a bar of 0.30 and 0.82 for predicting no change", "least_change_taken_as_resolved": "0.45 eV"}}}, "warnings": ["Nothing tests how far the two crystals would react in time, or whether this interface could be grown. Other faces, endings or oxygen contents can give very different values."], "substrate": {"formula": "Fe", "space_group": "Im-3m", "lattice_lengths_A": [2.855, 2.855, 2.855], "face": "(100)", "cells_in_the_ending": 1, "outer_planes_before_relaxing": "Fe, Fe at 1.4 Å, Fe at 2.9 Å", "bare_work_function_eV": 3.81}, "film": {"formula": "NbPd3", "space_group": "I4/mmm", "lattice_lengths_A": [3.896, 3.896, 7.995], "face": "(001)", "cells_in_the_ending": 1, "outer_planes_before_relaxing": "NbPd, Pd₂ at 2.0 Å", "on_the_relaxed_bare_face": "each element's outermost atom lies at a depth of 0.0 Å for Pd and 0.1 Å for Nb", "note": "The lattice lengths are the unstrained crystal's, and the bare levels the strained film's.", "bare_work_function_eV": 4.76}, "fit": "1 cell of NbPd₃(001) on 2 of Fe(100), with [010] along [01-1], in 16.3 Å² and 30 atoms; the film is strained by +3.6% and +3.6% in the plane and −3.8% along its normal", "values": {"work_of_separation_J_per_m2": 5.29, "shortest_distance_across_A": 2.6, "contact_potential_eV": 0.95}, "standard_errors": {}, "definitions": {"work_of_separation_J_per_m2": "The energy to part the interface into two relaxed slabs, with the film still strained.", "shortest_distance_across_A": "The shortest distance between an atom of the substrate and one of the film.", "contact_potential_eV": "The film's work function less the substrate's, on the bare faces that join."}, "search": ["the learned potential PET-MAD, with D3's dispersion, relaxed 32 placings of 2 pairs of endings, and has a work of separation of 7.09 J/m² for this one", "NbPd₃ ends, before relaxing and in one cell of its face, in NbPd, Pd₂ at 2.0 Å", "the potential has no spin, and was given Cr in place of Fe", "in the search, ferromagnetic Fe kept its bulk's structure throughout"], "other_endings": [], "bonding": "shortest distance across 2.60 Å (Pd–Fe, the film's atom first); contacts within 1.17 times their covalent radii and 0.7 Å of both atoms' shortest: Pd–Fe 30.7 per nm² at 2.60–3.05 Å, Nb–Fe 30.7 per nm² at 2.64–3.11 Å", "structure": {"cell_A": [[2.855, 2.855, 0.0], [-2.855, 2.855, 0.0], [0.0, 0.0, 35.84]], "symbols": "Fe Fe Fe Fe Fe Fe Fe Fe Fe Fe Fe Fe Fe Fe Fe Fe Fe Fe Pd Pd Nb Pd Pd Pd Nb Pd Pd Pd Nb Pd", "substrate_atoms": 18, "positions_from_the_learned_potential_A": [[0.0, 0.0, 6.62], [1.43, 1.43, 8.05], [0.0, 0.0, 9.47], [1.43, 1.43, 10.9], [0.0, 0.0, 12.33], [1.43, 1.43, 13.76], [0.0, 0.0, 15.18], [1.43, 1.43, 16.61], [0.0, 0.0, 18.04], [0.0, 2.86, 6.62], [-1.43, 1.43, 8.05], [0.0, 2.86, 9.47], [-1.43, 1.43, 10.9], [0.0, 2.86, 12.33], [-1.43, 1.43, 13.76], [0.0, 2.86, 15.18], [-1.43, 1.43, 16.61], [0.0, 2.86, 18.04], [-2.85, 2.86, 29.22], [0.0, 2.86, 29.22], [-1.42, 1.44, 27.47], [1.43, 1.43, 27.44], [0.0, 2.86, 25.49], [0.0, 0.0, 25.49], [1.42, 1.44, 23.57], [-1.43, 1.43, 23.58], [0.0, 0.0, 21.7], [0.0, 2.86, 21.7], [-1.43, 1.43, 19.71], [1.43, 1.43, 19.73]], "relaxed_positions_A": [[0.0, 0.0, 6.62], [1.43, 1.43, 8.05], [0.0, 0.0, 9.47], [1.43, 1.43, 10.9], [0.0, 0.0, 12.33], [1.43, 1.43, 13.75], [-0.0, 0.0, 15.19], [1.43, 1.43, 16.63], [-0.0, 0.0, 18.04], [0.0, 2.86, 6.62], [-1.43, 1.43, 8.05], [0.0, 2.86, 9.47], [-1.43, 1.43, 10.9], [0.0, 2.86, 12.33], [-1.43, 1.43, 13.76], [-0.0, 2.86, 15.19], [-1.43, 1.43, 16.63], [0.0, 2.86, 18.04], [-2.85, 2.86, 29.21], [0.0, 2.86, 29.21], [-1.43, 1.44, 27.46], [1.43, 1.43, 27.43], [0.0, 2.86, 25.48], [0.0, 0.0, 25.48], [1.43, 1.43, 23.58], [-1.43, 1.43, 23.58], [0.0, 0.0, 21.69], [0.0, 2.86, 21.69], [-1.43, 1.43, 19.74], [1.43, 1.43, 19.68]], "largest_force_eV_per_A": 0.018}, "run_times": ["structure search with the learned potential PET-MAD and D3 (30 atoms): 82 s on 16 vCPUs (AMD EPYC).", "r²SCAN+rVV10 relaxation of a slab in our DFT code, 3 runs (12 to 30 atoms): 27 to 166 s each on 16 vCPUs (AMD EPYC, Intel Xeon).", "r²SCAN+rVV10 single point of a slab in our DFT code, 3 runs (12 to 30 atoms): 20 to 221 s each on 16 vCPUs (AMD EPYC, Intel Xeon)."]}